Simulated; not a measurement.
{"formula": "Fe4GaGe3", "space_group": "R3", "property": "magnetocrystalline anisotropy and orbital moments", "method": {"name": "r²SCAN with spin–orbit coupling, in the projected form, by second variation, summed by tetrahedra, without the spins' canting", "program": "dft", "known_error": "On 20 ferromagnetic metals in our tests, given their measured structures and orders, it had the measured easy direction for 16 and the anisotropy constant within a factor of two for 10, but another order can reverse its sign. r²SCAN has no unique form for spins that can tilt. On 60 random magnets with small cells, in the DFT code but with smearing, older PAW data and coarser k-meshes, the spin–orbit part in its multicollinear form, which we trust less, differed from the projected form's by a median of 21%, and had the other sign for 6."}, "notes": ["The anisotropy field is 2K/M, the magnetic hardness is √(K/μ₀M²), and the bound on the energy product is for a coercivity as large as that field.", "The anisotropy is for 0 K, and includes the dipolar energy. We haven't tested the orbital moments against measurements.", "An element's sites are numbered as they come in the structure.", "The remaining notes are on the crystal's structure and ground state.", "r²SCAN puts the magnetic metals Cr, Fe and Co too low in energy beside many of their compounds, so one that has been made can seem unstable, most of all where that element is among its competing phases.", "r²SCAN can give a metal moments that are too large, or that the real one lacks, and can choose the wrong order."], "values": {"anisotropy_constant_MJ_per_m3": 0.48, "anisotropy_energy_meV_per_magnetic_atom": 0.079, "easy_axis": "c", "direction_is_clear_of_the_k_point_error": true, "anisotropy_field_T": 1.4, "magnetic_hardness_parameter": 0.91, "bound_on_the_energy_product_kJ_per_m3": 147, "spin_magnetisation_T": 0.86, "orbital_moments_μB": {"spins along c": {"Fe1": 0.066, "Fe2": 0.063, "Ga": 0.0}, "spins along a": {"Fe1": 0.057, "Fe2": 0.06, "Ga": -0.003}}}, "structure": {"cell": {"a": 6.576, "c": 8.342}, "sites": [["Fe", "3a", 0, 0, 0], ["Fe", "9b", 0.0066, 0.2417, 0.4684], ["Ga", "3a", 0, 0, 0.706], ["Ge", "9b", 0.1006, 0.7128, 0.901]], "relaxed_in": "r²SCAN", "starting_structure": "a guess, made by putting other elements into another crystal's structure, and relaxing or resizing it with learned potentials"}, "ground_state": {"method": "r²SCAN", "program": "dft", "energy_above_hull_meV_per_atom": 143, "magnetic_order": "ferromagnetic"}, "notes_on_the_results": {"notes": ["Spin–orbit coupling is added to the collinear state by second variation. In r²SCAN the spin moments within atomic spheres are Fe1 2.10, Fe2 2.19, Ga −0.09, Ge −0.10 μB.", "The easy axis is c. Spins at right angles to it, along a, cost 0.079 meV per magnetic atom more, so K = 0.48 MJ/m³, to within about 0.06 from the k-points and how they are summed.", "In meV per magnetic atom, the energy along a less that along c is made of +0.086 from spin–orbit coupling in second variation with smearing, −0.003 from removing the smearing and −0.004 from the dipolar fields between the atoms (without a sample's shape). Half the change in each element's spin–orbit energy is Fe +0.101, Ga −0.006, Ge −0.010. That splits what two elements cause together equally between them, and would add up to the first part if second order were exact.", "Orbital moments are means over a site's atoms, projected on orthogonalised (Löwdin) atomic orbitals, in second variation, and positive where parallel to the atom's spin.", "The dipolar part is summed over the spin density of the run without spin–orbit coupling. It leaves out each atom's field on itself, taking an atom to be all the points that lie nearest to it.", "In its projected form, r²SCAN sees the spin density only along the direction that is being tested, so a tilt of the spins away from that direction has no exchange field. Symmetry lets the spins cant when they lie along some of these directions. The projected form leaves out the energy of that canting, which can exceed the whole anisotropy, and reverse its sign.", "The finest k-mesh has 3,456 points. The directions' energies are summed on it by tetrahedra, which have no smearing but converge more slowly with the k-mesh. The density, the spin and orbital moments and the elements' shares have a Gaussian smearing of 0.1 eV. The PAW data and the cutoff, of 561 eV, are the defaults of the DFT code."]}, "run_times": {"this_property": ["r²SCAN single point (8 atoms, 432 k-points, spin-polarised): 77 s on 4 vCPUs (Intel Xeon).", "NumPy and SciPy, dipolar sum over the spin density: 6 s on 4 vCPUs (Intel Xeon).", "r²SCAN single point with force-theorem magnetic anisotropy, continued from the converged state (8 atoms, 432 k-points, 3,456-point k-mesh for the non-self-consistent bands, spin-polarised): 13 min on 4 vCPUs (Intel Xeon).", "Together these used 58 vCPU-minutes."]}}